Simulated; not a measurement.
{"material": "amorphous SiO₂/largely crystalline HfO₂ with an oxide layer of 75% La and 25% Sm", "family": "dipole layers between amorphous silica and largely crystalline hafnia", "design": {"dopant": "La", "codopant": "Sm", "share": 25}, "added_cations_1e14_per_cm2": {"La": 5.44, "Sm": 1.81}, "method": "Learned potentials made this structure. NEP89 quenched the two films, and PET-MAD relaxed them, and then, with every mass set to 25 u, melted the middle of the stack at 5000 K, held it at 3200 K for 4.5 ps, cooled it to 1400 K in 9 ps and then to 100 K, and relaxed it. r²SCAN in our DFT code at 500 eV (PAW, Γ point, dipole correction) then relaxed it for up to 12 steps, towards 0.12 eV/Å. Atoms tagged 0 stayed where the potentials put them, and those tagged 2 moved as one body. The undoped stacks' and crystalline oxides' values were calculated beforehand in our DFT code, with the same PAW files. A threshold shift is the vacuum step of a blank, which is the same stack with a layer of HfO₂, less this stack's. The learned potential is poor for open 4f shells, so it melted Y in place of Sm, and only the DFT relaxation tells the two apart. There Sm is trivalent, with its 4f electrons held in the core, so their levels are left out of the gap.", "check_against_measurements": "This method missed its check: for six elements, differences between mean shifts were 0.32 V off, where 0.25 was allowed and predicting no change gives 0.44. That supports a large change's direction, and not its size. The other quantities are unchecked. No measured shift was compared for Sm.", "limits": "There is no silicon channel, gate metal or fixed charge, and the layer was put at the interface by hand. The potentials have no explicit long-range electrostatics. PET-MAD's energies favour large dipoles more than r²SCAN's do, so it probably exaggerates differences between layers. The slab's free faces can set its gap. The melt's height is fixed by an assumed volume for each oxide, which the added thickness mostly repeats.", "note": "This is one small glass. Its step scatters from glass to glass by 0.6 to 1.2 V, depending on the layer, so only the mean of many is a prediction. A state's shares are as our DFT code divides it among the atoms, and another division would give other shares.", "caution": "Some of these results are doubtful; see the notes after them.", "zero_of_the_shifts": "The blank only adds HfO₂ to HfO₂, which should shift nothing, yet its vacuum step lies 0.26 ± 0.05 V from that of the stack with no layer, for an unknown cause. So the zero of these shifts is unsure by about that much, and those from the blank were mostly more negative than the measured ones.", "threshold_shift_of_all_cells_V": {"mean": -0.629, "standard_error": 0.072, "cells": 127, "mean_from_the_stack_with_no_layer": -0.373}, "r2SCAN": {"vacuum_step_hafnia_less_silica_eV": -1.384, "slab_gap_eV": 4.315, "highest_filled_state_shares": {"O": 0.95, "Si": 0.0, "Hf": 0.05, "Sm": 0.0, "La": 0.0}, "lowest_empty_state_shares": {"O": 0.39, "Si": 0.0, "Hf": 0.57, "Sm": 0.0, "La": 0.04}, "threshold_shift_V": 0.385, "largest_force_left_eV_per_angstrom": 0.11, "dopants": {"La": {"effective_coordination_number": 5.45, "oxygen_bond_angstrom": 2.433, "share_of_its_oxygens_on_Si": 0.41, "share_of_its_oxygens_on_Hf": 0.63}, "Sm": {"effective_coordination_number": 5.32, "oxygen_bond_angstrom": 2.272, "share_of_its_oxygens_on_Si": 0.73, "share_of_its_oxygens_on_Hf": 0.18}}, "Si_O_Si_bridges": 41, "oxygens_on_one_Si": 14, "O_O_bonds": 0}, "structure_from_the_learned_potentials": {"cell_angstrom": [10.5, 10.5, 30.0], "elements": "O O Si Si Si Si O Si O O O Si O O O O O O O O Si Si Si Si O O O O O O O Si O O O O O O Si O Si O O O Si Si Si Si O O Si Si Si O O O Si O O O O O O Si Si Si O O O O O O Hf O O O Hf O Hf O O Hf Hf O Hf O O O O Hf O Hf Hf O O O O O O O O O O O O O O O O Hf O O Hf Hf O Hf O O O O Hf Hf Hf O Hf Hf Hf Hf O O O O O O Hf O O O O Hf Hf O O Hf Sm La O Sm O O O La O O O O O O O La La La O La", "tags": "01000011111001110101001001000010001001101101101111101111101100010011000011211122222122212221112211222121211111121222211212121221121122211211212111111111111111111111", "positions_angstrom": [[1.488, 1.186, 7.288], [3.691, 1.481, 10.288], [5.208, 3.607, 6.632], [2.001, 6.512, 8.853], [0.108, 1.765, 7.983], [2.524, 10.424, 7.062], [1.808, 0.005, 11.264], [8.474, 1.156, 12.065], [4.476, 3.655, 12.968], [0.326, 4.327, 13.473], [8.484, 4.11, 14.736], [10.142, 4.735, 8.283], [2.964, 9.984, 8.581], [8.078, 7.943, 10.987], [4.743, 9.582, 10.523], [3.934, 0.286, 12.688], [0.076, 7.246, 5.489], [9.347, 6.522, 13.896], [6.92, 10.474, 6.501], [2.154, 2.169, 12.579], [5.449, 0.636, 6.835], [6.545, 5.991, 6.774], [3.112, 8.645, 16.183], [3.738, 6.014, 6.497], [5.057, 3.62, 8.249], [6.774, 4.046, 10.294], [7.717, 6.801, 6.018], [5.443, 2.107, 6.156], [2.614, 6.814, 5.665], [1.752, 9.341, 6.131], [4.403, 9.57, 16.51], [5.653, 4.68, 9.312], [9.348, 0.839, 7.474], [1.266, 7.563, 7.857], [7.818, 0.076, 11.069], [9.539, 5.99, 7.462], [3.376, 6.123, 8.082], [3.518, 8.2, 12.326], [8.287, 4.064, 10.816], [9.103, 8.836, 6.604], [4.626, 9.37, 12.147], [0.286, 1.548, 9.598], [10.342, 3.314, 7.502], [8.522, 2.578, 11.338], [4.568, 5.054, 12.125], [9.23, 7.217, 6.418], [2.959, 1.142, 11.691], [0.164, 7.473, 14.272], [4.567, 5.092, 10.471], [9.225, 4.463, 9.588], [0.328, 0.334, 10.69], [4.172, 0.146, 9.46], [2.398, 7.114, 11.986], [5.781, 5.839, 12.804], [8.481, 4.972, 12.171], [2.142, 7.06, 10.374], [9.361, 4.883, 13.603], [7.96, 9.428, 8.698], [10.083, 0.754, 12.111], [1.096, 7.396, 12.907], [6.523, 4.466, 6.206], [3.907, 4.44, 6.07], [3.986, 0.092, 6.315], [8.425, 9.285, 10.238], [1.427, 7.761, 6.24], [8.323, 10.082, 7.272], [3.036, 5.664, 12.474], [2.323, 9.223, 14.946], [5.176, 6.732, 6.307], [1.083, 5.178, 8.893], [6.45, 5.825, 8.425], [5.37, 0.556, 8.454], [2.58, 9.534, 19.254], [6.816, 9.663, 17.554], [7.502, 4.327, 22.689], [1.843, 2.077, 15.424], [5.437, 0.671, 17.343], [9.314, 1.017, 17.191], [7.503, 8.108, 24.068], [0.507, 6.861, 22.486], [4.003, 4.332, 22.698], [5.753, 5.443, 22.972], [4.001, 8.11, 24.074], [0.805, 6.256, 18.823], [5.753, 0.199, 22.98], [0.503, 4.332, 22.698], [9.252, 1.562, 24.46], [7.481, 4.134, 19.386], [2.252, 1.566, 24.468], [4.002, 2.862, 24.092], [5.753, 1.564, 24.458], [7.682, 6.008, 20.268], [3.871, 6.663, 20.312], [2.192, 5.42, 20.881], [2.253, 9.259, 24.505], [2.252, 4.011, 24.511], [5.722, 5.83, 20.864], [7.891, 1.259, 13.544], [9.249, 4.007, 24.51], [0.505, 9.586, 22.688], [3.995, 1.613, 22.505], [4.517, 8.324, 19.437], [2.251, 6.816, 24.451], [6.318, 1.354, 15.699], [7.501, 1.609, 22.503], [9.627, 5.381, 20.769], [5.847, 0.591, 20.889], [6.804, 1.836, 18.437], [3.617, 7.084, 16.009], [2.271, 2.671, 17.277], [2.276, 8.012, 20.56], [3.99, 6.862, 22.488], [7.22, 2.112, 20.382], [0.504, 8.109, 24.073], [5.755, 9.255, 24.5], [2.253, 0.205, 22.986], [7.503, 9.582, 22.682], [2.223, 8.366, 17.544], [8.803, 7.816, 20.375], [4.001, 9.586, 22.688], [0.294, 7.461, 20.374], [0.502, 2.862, 24.092], [3.782, 1.75, 20.409], [9.254, 6.812, 24.44], [10.205, 0.728, 18.924], [9.252, 5.442, 22.972], [2.252, 5.449, 22.977], [0.797, 4.298, 19.768], [6.484, 4.348, 16.759], [5.756, 4.008, 24.511], [4.114, 0.434, 18.926], [2.395, 0.322, 20.879], [5.751, 6.815, 24.438], [0.504, 1.614, 22.505], [7.502, 2.86, 24.088], [4.037, 5.544, 18.54], [1.571, 0.88, 18.102], [9.251, 9.252, 24.498], [0.829, 6.717, 15.56], [5.429, 4.05, 18.43], [9.254, 0.199, 22.981], [4.32, 2.607, 17.495], [7.501, 6.855, 22.484], [2.0, 6.077, 17.014], [2.32, 3.859, 13.984], [6.387, 3.162, 14.375], [5.33, 3.078, 20.288], [7.297, 7.345, 12.902], [10.073, 9.529, 10.156], [5.965, 9.049, 12.9], [2.761, 4.478, 16.091], [1.187, 0.342, 14.094], [0.398, 9.34, 19.451], [0.829, 4.092, 17.696], [9.928, 2.713, 19.47], [2.42, 3.016, 19.586], [7.068, 6.875, 18.657], [10.076, 8.973, 14.48], [7.237, 7.988, 15.128], [8.011, 10.082, 15.404], [8.64, 3.321, 17.311], [5.897, 7.338, 16.761], [8.578, 0.497, 20.29], [6.958, 9.188, 19.834]]}, "structure_after_r2SCAN": {"cell_angstrom": [10.5, 10.5, 30.0], "elements": "O O Si Si Si Si O Si O O O Si O O O O O O O O Si Si Si Si O O O O O O O Si O O O O O O Si O Si O O O Si Si Si Si O O Si Si Si O O O Si O O O O O O Si Si Si O O O O O O Hf O O O Hf O Hf O O Hf Hf O Hf O O O O Hf O Hf Hf O O O O O O O O O O O O O O O O Hf O O Hf Hf O Hf O O O O Hf Hf Hf O Hf Hf Hf Hf O O O O O O Hf O O O O Hf Hf O O Hf Sm La O Sm O O O La O O O O O O O La La La O La", "tags": "01000011111001110101001001000010001001101101101111101111101100010011000011211122222122212221112211222121211111121222211212121221121122211211212111111111111111111111", "positions_angstrom": [[1.488, 1.186, 7.288], [3.655, 1.425, 10.346], [5.208, 3.607, 6.632], [2.001, 6.512, 8.853], [0.108, 1.765, 7.983], [2.524, 10.424, 7.062], [1.869, -0.182, 11.176], [8.523, 1.079, 11.854], [4.366, 3.556, 12.694], [0.272, 4.131, 13.154], [8.57, 4.136, 14.682], [10.142, 4.735, 8.283], [2.964, 9.984, 8.581], [8.156, 7.717, 10.764], [4.803, 9.557, 10.484], [4.031, 0.253, 12.67], [0.076, 7.246, 5.489], [9.37, 6.403, 13.491], [6.92, 10.474, 6.501], [2.011, 1.924, 12.627], [5.449, 0.636, 6.835], [6.545, 5.991, 6.774], [2.867, 8.816, 15.742], [3.738, 6.014, 6.497], [5.057, 3.62, 8.249], [6.702, 3.963, 10.282], [7.717, 6.801, 6.018], [5.443, 2.107, 6.156], [2.614, 6.814, 5.665], [1.752, 9.341, 6.131], [4.195, 9.698, 16.019], [5.653, 4.68, 9.312], [9.348, 0.839, 7.474], [1.266, 7.563, 7.857], [7.874, -0.204, 11.156], [9.539, 5.99, 7.462], [3.376, 6.123, 8.082], [3.668, 8.146, 12.32], [8.242, 3.866, 10.674], [9.103, 8.836, 6.604], [4.708, 9.382, 12.11], [0.362, 1.48, 9.568], [10.342, 3.314, 7.502], [8.478, 2.3, 10.822], [4.478, 5.022, 12.013], [9.23, 7.217, 6.418], [2.914, 0.981, 11.744], [0.014, 7.523, 13.98], [4.558, 5.188, 10.396], [9.186, 4.49, 9.563], [0.421, 0.22, 10.606], [4.172, 0.146, 9.46], [2.447, 7.185, 11.93], [5.701, 5.672, 12.812], [8.314, 4.574, 12.146], [2.196, 7.122, 10.33], [9.37, 4.756, 13.424], [7.96, 9.428, 8.698], [10.126, 0.728, 11.964], [1.105, 7.482, 12.757], [6.523, 4.466, 6.206], [3.907, 4.44, 6.07], [3.986, 0.092, 6.315], [8.507, 9.132, 10.174], [1.427, 7.761, 6.24], [8.323, 10.082, 7.272], [3.0, 5.689, 12.385], [1.891, 9.456, 14.671], [5.176, 6.732, 6.307], [1.083, 5.178, 8.893], [6.45, 5.825, 8.425], [5.37, 0.556, 8.454], [2.416, 9.644, 18.886], [6.571, 9.719, 17.115], [7.344, 4.41, 22.267], [1.797, 2.136, 15.326], [5.257, 0.784, 16.944], [9.291, 1.027, 16.678], [7.345, 8.191, 23.646], [0.35, 6.944, 22.065], [3.845, 4.416, 22.277], [5.595, 5.526, 22.55], [3.843, 8.194, 23.652], [0.661, 6.322, 18.455], [5.595, 0.282, 22.559], [0.345, 4.415, 22.276], [9.094, 1.645, 24.039], [7.36, 4.211, 18.986], [2.094, 1.65, 24.046], [3.844, 2.946, 23.67], [5.595, 1.647, 24.036], [7.517, 6.082, 19.879], [3.7, 6.762, 19.92], [2.016, 5.51, 20.471], [2.095, 9.342, 24.083], [2.095, 4.094, 24.09], [5.541, 5.874, 20.44], [8.015, 1.421, 13.328], [9.091, 4.09, 24.088], [0.348, 9.669, 22.266], [3.837, 1.697, 22.083], [4.382, 8.397, 19.047], [2.093, 6.9, 24.03], [6.031, 1.421, 15.246], [7.343, 1.692, 22.081], [9.46, 5.442, 20.379], [5.697, 0.664, 20.48], [6.738, 1.821, 18.041], [3.319, 7.246, 15.491], [2.139, 2.819, 17.128], [2.114, 8.099, 20.167], [3.833, 6.945, 22.066], [7.178, 2.18, 19.948], [0.347, 8.192, 23.651], [5.597, 9.338, 24.078], [2.095, 0.288, 22.564], [7.345, 9.665, 22.26], [2.097, 8.477, 17.177], [8.631, 7.857, 19.914], [3.843, 9.669, 22.267], [0.138, 7.543, 19.974], [0.345, 2.945, 23.671], [3.726, 1.813, 19.999], [9.096, 6.895, 24.018], [10.025, 0.741, 18.507], [9.095, 5.526, 22.55], [2.094, 5.532, 22.555], [0.574, 4.333, 19.48], [6.288, 4.375, 16.371], [5.598, 4.092, 24.089], [3.973, 0.466, 18.517], [2.28, 0.42, 20.485], [5.593, 6.898, 24.017], [0.346, 1.697, 22.084], [7.345, 2.943, 23.667], [3.889, 5.71, 18.119], [1.42, 0.956, 17.846], [9.094, 9.335, 24.076], [0.571, 6.813, 15.328], [5.33, 4.222, 18.108], [9.096, 0.282, 22.56], [4.19, 2.723, 17.329], [7.343, 6.939, 22.063], [1.852, 6.259, 16.712], [2.301, 3.806, 13.816], [6.369, 3.3, 14.048], [5.265, 3.148, 19.908], [7.278, 7.198, 12.718], [10.131, 9.433, 10.074], [6.073, 9.118, 12.878], [2.588, 4.58, 15.956], [0.518, 0.61, 14.291], [0.235, 9.393, 19.054], [0.513, 4.051, 17.456], [9.626, 2.687, 19.199], [2.244, 3.097, 19.317], [6.819, 6.863, 18.274], [9.7, 8.919, 14.079], [7.11, 7.77, 14.944], [7.556, 9.974, 14.891], [8.552, 3.382, 16.969], [5.561, 7.398, 16.464], [8.444, 0.468, 19.927], [6.771, 9.27, 19.412]]}, "notes_on_the_results": {"known_limit": "Where our DFT code holds a lanthanide's 4f shell in the core, it uses pslibrary's PAW files with an added f projector. That projector was set by agreement with VASP, so a repeat in VASP isn't wholly independent. "}, "run_times": ["melt and quench of 2 cells with the learned potential PET-MAD, 64 runs (164 atoms): 2,258 to 6,462 s each on 4 vCPUs (AMD EPYC, Intel Xeon).", "r²SCAN relaxation in our DFT code, 128 runs (164 atoms): 135 to 974 s each on 16 vCPUs (AMD EPYC, Intel Xeon).", "HSE06 single point in our DFT code, 4 runs (164 atoms): 419 to 680 s each on 16 vCPUs (AMD EPYC, Intel Xeon)."]}